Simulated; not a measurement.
{"formula": "Rh2AuIn", "space_group": "Fm-3m", "property": "Mössbauer parameters", "of": {"nucleus": "197Au"}, "method": {"name": "r²SCAN", "program": "dft", "known_error": "In our tests on ten salts, and no alloy, its splittings missed the measured ones by 0.4 mm/s on average, and by as much where they were small."}, "notes": ["The parameters are for atoms at rest. They are calculated with harder PAW data than usual. Velocities are for the γ ray of 77.3 keV.", "The hyperfine field rests on the calculated magnetic order, leaves out its orbital and dipolar parts, which can be as large, and isn't given as a value. It has hardly been tested at this nucleus, and may be several times off.", "The values leave out spin–orbit coupling.", "The remaining notes are on the crystal's structure and ground state.", "The magnetic orders were compared without spin–orbit coupling, which is strong on Rh, and can change which is lowest."], "caution": "The crystal's structure or ground state is in some doubt; see the notes after the results.", "values": {"sites": {"Au": {"isomer_shift_mm_per_s": null, "quadrupole_splitting_mm_per_s": 0, "contact_hyperfine_field_T": null}}}, "structure": {"cell": {"a": 6.363}, "sites": [["Rh", "8c", 0.25, 0.25, 0.25], ["Au", "4a", 0, 0, 0], ["In", "4b", 0.5, 0.5, 0.5]], "relaxed_in": "r²SCAN", "starting_structure": "a calculated one from the Alexandria database"}, "ground_state": {"method": "r²SCAN", "program": "dft", "energy_above_hull_meV_per_atom": 101, "magnetic_order": "ferromagnetic"}, "notes_on_the_results": {"notes": ["At Au the isomer shift comes out as +1.36 mm/s.", "At Au the calculation gives a contact hyperfine field of −23.0 T, counted as positive along the crystal's net spin moment.", "By Löwdin's projections, Au's d orbitals hold 9.62 electrons. These counts move charge from anions to cations, so they compare only between sites with like neighbours, and to about 0.03 electron.", "The isomer shift is against a source in Pt, from the density at the nucleus by a straight line that is fitted to the measured shifts of 12 sites. It misses those by nearly a fifth of their range, so the shift isn't given as a value.", "The remaining notes are on the crystal's structure and ground state.", "DFT often gives a metal weak moments that the real one lacks, so this one's may not be real."]}, "run_times": {"this_property": ["r²SCAN single point with electric field gradients (4 atoms, 25×25×25 k-mesh, spin-polarised, 800 eV cutoff): 73 s on 16 vCPUs (Intel Xeon).", "r²SCAN single point with electric field gradients (4 atoms, 18×18×18 k-mesh, spin-polarised, 800 eV cutoff): 75 s on 4 vCPUs (Intel Xeon).", "r²SCAN single point (4 atoms, 15×15×15 k-mesh, spin-polarised): 34 s on 4 vCPUs (Intel Xeon).", "Together these used 27 vCPU-minutes."]}}